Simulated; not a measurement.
{"formula": "Tl4SiS4", "space_group": "Cc", "property": "self-trapping of a carrier as a small polaron", "of": {"carrier": "electron"}, "method": {"name": "r²SCAN+rVV10 supercell at one k-point, searched from several distortions in PBEsol, with the carrier's self-interaction avoided by taking its energy from an orbital of the distorted, neutral cell and its forces from a run with a twentieth of it", "program": "VASP 6.6.1, with our DFT code for the permittivities", "known_error": "In 34 cases in oxides and halides, of which only three were free holes, it agreed with measurement on whether a carrier traps itself."}, "notes": ["A starting distortion around a single atom was calculated for Tl, and for no other element. A lower state may have been missed, since the starting structures covered three of the four sites of Tl.", "Only a few of the crystal's bonds and sites were distorted, so a trap elsewhere isn't ruled out.", "The values leave out spin–orbit coupling.", "The remaining notes are on the crystal's structure and ground state.", "The gap in r²SCAN+rVV10 is typically 20 to 30% too narrow, by our tests.", "With spin–orbit coupling a gap in r²SCAN+rVV10 is usually too narrow, so it needn't be nearer the real one than the gap without."], "values": {"trapping_energy_eV": 0.0}, "structure": {"cell": {"a": 12.526, "b": 11.184, "c": 7.513, "beta": 112.79}, "sites": [["Tl", "4a", 0, -0.0022, 0], ["Tl", "4a", 0.0902, 0.2909, 0.4738], ["Tl", "4a", 0.1625, 0.374, 0.9953], ["Tl", "4a", 0.2967, 0.1133, 0.9042], ["Si", "4a", 0.3731, 0.2102, 0.4487], ["S", "4a", 0.2066, 0.1475, 0.2644], ["S", "4a", 0.3523, 0.3484, 0.6271], ["S", "4a", 0.456, 0.2779, 0.2709], ["S", "4a", 0.4693, 0.0641, 0.6211]], "relaxed_in": "r²SCAN+rVV10", "starting_structure": "a calculated one from the Materials Project"}, "ground_state": {"method": "r²SCAN+rVV10", "program": "our DFT code", "energy_above_hull_meV_per_atom": 0, "magnetic_order": "none"}, "notes_on_the_results": {"notes": ["The supercell has 54 atoms, and its images lie 11.2 Å apart. In that cell, at one mean-value k-point, away from Γ, VASP relaxed five starting distortions with PBEsol, in which none bound the electron, and then the likeliest of them with r²SCAN+rVV10. In r²SCAN+rVV10, at that k-point, the undistorted cell's lowest empty orbital is 69% on Tl, 26% on S and 6% on Si, counting only what lies within spheres about the atoms, which would miss much of it if it is s-like.", "No self-trapped electron was found. From the likeliest starting structure it spread too far to count as localised in both functionals, even when the forces that it exerts on the atoms were artificially increased. So the trapping energy is given as 0. A large polaron, wider than the cell, isn't ruled out."]}, "run_times": {"this_property": ["Our DFT code, r²SCAN single point (18 atoms, 24 k-points): 22 s on 4 vCPUs (AMD EPYC).", "Our DFT code, r²SCAN single point (18 atoms, 80 k-points): 15 s on 16 vCPUs (AMD EPYC).", "Our DFT code, r²SCAN single point with band energies, 3 runs (18 atoms, 24 k-points): from 13 s (bands at 27 k-points) to 25 s (bands at 68 k-points) on 16 vCPUs (AMD EPYC), summing to 58 s.", "Our DFT code, r²SCAN DFPT Γ-point phonons, permittivity and Born charges with their ground state (18 atoms, 36 k-points, further k-points of its own for the field's response): 93 s on 16 vCPUs (Intel Xeon).", "Our DFT code, r²SCAN DFPT Γ-point phonons with their ground state (18 atoms, 120 k-points): 92 s on 16 vCPUs (AMD EPYC)."]}}